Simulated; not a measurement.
{"formula": "AuTi4S8", "space_group": "F-43m", "property": "orbital make-up of the electronic states", "method": {"name": "r²SCAN, with Löwdin's projections of the states", "program": "our DFT code", "known_error": "In our tests on 61 crystals, our DFT code and VASP agreed within 0.05 eV on a centre and 1 point on a share nine times in ten, but another choice of orbitals often changes a share by 10 to 60% of itself, and typically moves a centre by 0.1 eV, or by 0.3 for an early metal's d and 0.7 for a metal's p."}, "notes": ["Our DFT code projects the states on free atoms' orbitals, made orthogonal by Löwdin's method, and our own script averages over energy, so counts and shares are approximate.", "A shell's centre is the mean energy of the middle 80% of its filled states, over all its element's atoms, and its marks are the means around their 10% and 90% points. Its count includes its share of the bonds, so a formally empty shell has one too.", "Energies are from the Fermi level, and states are counted down to −12 eV, or −17 for Ti 3d and S 3p. A shell may have gaps between its marks, so its centre is a mean and needn't be a level. Weight in a distant band can pull a mark far out, and the centre too.", "Densities of states are of both spins, and are converged to about 5%, except beside narrow peaks and in dips. Those at the Fermi level are averaged over about 0.1 eV, so beside a steep edge they take in its tail.", "The rest of the states lies in shells that aren't named, such as most elements' outer s, or in no orbital, as between the atoms. Most metals' empty p shells aren't projected on, so their neighbours' counts and shares take in part of that weight.", "These states are calculated without spin–orbit coupling, which would split Au 5d."], "structure": {"cell": {"a": 10.104}, "sites": [["Au", "4a", 0, 0, 0], ["Ti", "16e", 0.3795, 0.3795, 0.3795], ["S", "16e", 0.1363, 0.1363, 0.1363], ["S", "16e", 0.6193, 0.6193, 0.6193]], "relaxed_in": "r²SCAN", "starting_structure": "a calculated one from the Alexandria database"}, "values": {"filled_shells": {"Au 5d": {"electrons_per_atom": 9.5, "centre_eV": -4.24, "lower_mark_eV": -6.0, "upper_mark_eV": -1.6}, "Ti 3d": {"electrons_per_atom": 2.6, "centre_eV": -3.57, "lower_mark_eV": null, "upper_mark_eV": -0.9}, "S 3p": {"electrons_per_atom": 4.6, "centre_eV": -3.76, "lower_mark_eV": -5.8, "upper_mark_eV": -1.8}}, "states_at_the_fermi_level_per_eV_per_atom": 0.5, "mean_states_per_eV_per_atom_in_ranges_from_the_fermi_level": {"−1.5 to 0 eV": 0.26, "−0.3 to 0 eV": 0.24, "0 to 0.3 eV": 0.72, "0 to 1.5 eV": 1.11}, "shares_at_the_fermi_level_percent": {"Ti 3d": 82, "S 3p": 12, "Au 5d": 1, "the rest": 5}, "states_at_the_fermi_level_per_eV_per_atom_of_its_element": {"Au 5d": 0.063, "Ti 3d": 1.33, "S 3p": 0.098}}, "ground_state": {"method": "r²SCAN", "program": "our DFT code", "energy_above_hull_meV_per_atom": 54, "magnetic_order": "none"}, "notes_on_the_results": {"notes": ["Part of Ti 3d lies far down, among the s bands, which pull its lower mark down to −8.4 eV, so that isn't given as a value.", "Within 1.5 eV of the Fermi level the density of states, per eV and atom and averaged over about 0.1 eV, is highest (2.20) at +1.10 eV. It stays above half of that from +0.98 to +1.48 eV. Within 1.5 eV of the Fermi level it is lowest (0.037) at −0.45 eV."]}, "run_times": {"this_property": ["Our DFT code, r²SCAN single point with density of states (13 atoms, 6×6×6 k-mesh, 11×11×11 k-mesh for the density of states): 12 s on 16 vCPUs (AMD EPYC)."]}}